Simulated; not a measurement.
{"formula": "Nb4FeBi2", "space_group": "I4/mcm", "property": "relaxed structure and formation energy", "method": {"name": "r²SCAN", "program": "dft", "known_error": "On magnetic metals in our tests, it missed measured formation enthalpies by 0.08 eV per atom and volumes by 2% on average. Its competing phases and elements may have used any of our builds. Put on one zero, their energies agreed within 0.13 meV per atom in nine of ten, but about one magnetic run in fifty ended in another state."}, "notes": ["A learned potential took the relaxation's first steps, and DFT finished it. No distortion of lower symmetry was looked for, except any that an order of spins or orbitals brings, so the crystal may be unstable against one.", "The values with spin–orbit coupling rest on a further run, with no atom moved and the spins started along c. All the others leave it out. In our tests on four compounds of Pb, formation energies lay 0.12 eV per atom below measured enthalpies on average without the coupling, and 0.03 below with it.", "The hull is built from a list of measured and predicted phases of these elements, in the same method. Most of those were relaxed by a learned potential and then loosely by DFT, which in a few left the potential's cell as it was.", "In our tests the cohesive energies of 22 transition metals missed by 0.4 eV per atom on average, and a compound carries its elements' errors in proportion.", "Without spin–orbit coupling, which lowers free atoms of Tl, Pb, Bi and Po, the cohesive energy is too high.", "Our list of phases has no other structure of this formula, so none was compared.", "r²SCAN puts the magnetic metals Cr, Fe and Co too low in energy beside many of their compounds, so one that has been made can seem unstable, most of all where that element is among its competing phases. In our tests, the formation energies of CoSb, Co₂P, Zr₂Co, HfCo₂, FeGe, FeSi and Cr₃Si lay about 0.1 to 0.2 eV per atom above measured ones, but those of Pt's alloys with Cr or Fe (CrPt₃, FePt, FePt₃ and Fe₃Pt) lay about as far below.", "r²SCAN can give a metal moments that are too large, or that the real one lacks, and can choose the wrong order."], "structure": {"cell": {"a": 10.742, "c": 4.901}, "sites": [["Nb", "16k", 0.0844, 0.1993, 0], ["Fe", "4a", 0, 0, 0.25], ["Bi", "8h", 0.1398, 0.6398, 0]], "relaxed_in": "r²SCAN", "before_relaxation": {"source": "a calculated one, made by putting other elements into a structure from the Materials Project or the Crystallography Open Database and relaxing it with the learned potential PET-OMat", "space_group": "I4/mcm", "cell": {"a": 10.775, "c": 4.934}, "sites": [["Nb", "16k", 0.0811, 0.1941, 0], ["Fe", "4a", 0, 0, 0.25], ["Bi", "8h", 0.1363, 0.6363, 0]]}}, "values": {"formation_energy_eV_per_atom": -0.028, "energy_above_hull_meV_per_atom": 29, "cohesive_energy_eV_per_atom": 5.02, "band_gap_eV": 0.0, "states_at_fermi_level_per_eV_per_atom": null, "unenhanced_sommerfeld_coefficient_mJ_per_K2_per_mol_of_atoms": null, "density_g_per_cm3": 9.93, "volume_Å3_per_atom": 20.19, "magnetic_order": "antiferromagnetic", "kind_of_order_is_decided_in_this_method": true, "net_moment_μB_per_formula_unit": 0.0, "formation_energy_with_spin_orbit_eV_per_atom": -0.002, "band_gap_with_spin_orbit_eV": 0.0, "states_at_fermi_level_with_spin_orbit_per_eV_per_atom": null, "dimensions_of_bonding": 3, "is_polar": false, "nearest_neighbours_Å": {"Fe–Fe": 2.45, "Nb–Fe": 2.63, "Nb–Bi": 2.96}, "neighbours": {"Nb": "2 Fe at 2.63 Å (56° apart), 4 Bi (1 at 2.96, 1 at 3.03 and 2 at 3.06 Å) and 7 Nb (2 at 3.01, 2 at 3.05 and 3 at 3.29 Å)", "Fe": "2 Fe at 2.45 Å and 8 Nb at 2.63 Å", "Bi": "8 Nb (2 at 2.96, 2 at 3.03 and 4 at 3.06 Å)"}, "shortest_distances_of_other_pairs_Å": {"Bi–Bi": 3.88}, "lowest_mixture_of_other_formulas": [{"formula": "Nb3Bi2", "space_group": "I4/mmm", "share_of_atoms": 0.68, "formation_energy_eV_per_atom": -0.067, "structure_is_from": "our own calculations"}, {"formula": "Nb6Fe7", "space_group": "R-3m", "share_of_atoms": 0.265, "formation_energy_eV_per_atom": -0.033, "structure_is_from": "the Materials Project"}, {"formula": "Nb3Bi", "space_group": "Pm-3n", "share_of_atoms": 0.054, "formation_energy_eV_per_atom": -0.047, "structure_is_from": "the Materials Project"}], "energy_above_that_mixture_meV_per_atom": 29}, "notes_on_the_results": {"notes": ["The formation energy is relative to bcc Nb, ferromagnetic bcc Fe and rhombohedral Bi.", "No value is given for the states at the Fermi level or the Sommerfeld coefficient, since the states vary too steeply with energy there for an average to describe them."]}, "run_times": {"relaxation_and_ground_state": ["r²SCAN single point, 12 runs: from 16 s (14 atoms, 160 k-points, light settings) to 1.8 min (28 atoms, 80 k-points, spin-polarised, light settings) on 4 vCPUs, summing to 11 min.", "r²SCAN single point, 5 runs (28 atoms, spin-polarised, light settings): from 18 s to 56 s (both of those: 80 k-points) on 16 vCPUs, summing to 2.6 min.", "r²SCAN single point (28 atoms, 96 k-points, spin-polarised, light settings): 4 s on one H100 GPU.", "r²SCAN relaxation, 4 runs: from 12 s (14 atoms, 160 k-points, 6 steps) to 59 s (28 atoms, 80 k-points, spin-polarised, 5 steps) on 16 vCPUs, summing to 2.0 min.", "r²SCAN single point with band energies (14 atoms, 320 k-points, bands at 129 k-points, spin-polarised): 43 s on 16 vCPUs (AMD EPYC).", "r²SCAN single point with density of states (14 atoms, 81 k-points, 648-point k-mesh for the density of states, spin-polarised): 32 s on 16 vCPUs (Intel Xeon).", "r²SCAN+SOC single point with density of states (14 atoms, 81 k-points, 648-point k-mesh for the density of states): 11 min on 16 vCPUs (Intel Xeon).", "Together these used 5.2 vCPU-hours and 4 s of an H100."]}}